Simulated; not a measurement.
{"formula": "TaMo6", "space_group": "I4/mmm", "property": "optical response and colour of a metal", "method": {"name": "r²SCAN", "program": "dft", "known_error": "In our tests on 21 metals, its reflectance near 633 nm missed the measured one by 4 percentage points in the median, but by 19 to 28 in copper, TiN and AuAl₂, and in an earlier test by 38 in VN."}, "notes": ["The spectrum is that of independent particles, without local fields or spin–orbit coupling. The free electrons' damping isn't calculated, but taken as 0.1 eV. The transitions between bands are smeared by 0.1 eV, and their lifetimes, which would smooth peaks and dips, are left out.", "A reflectance is a flat surface's at normal incidence, and the colour is that of its mirror reflection in daylight. They and ε are means over polarisations. The film is free-standing and has that mean ε, and the sunlight is AM1.5G. The sphere is far smaller than the wavelength, and a value for a range is a mean over photon energy.", "The lowest plasmon is taken as the first energy at which ε₁ rises through zero with an ε₂ under 2, or under 5 if that zero is sharp. The strongest peak of energy loss can lie far higher. Over 8 eV ε₁ often grazes zero, so the plasmon can be many eV wide, and another zero could have counted. Its energy hasn't been tested against measurement."], "values": {"unscreened_plasma_energy_of_free_electrons_eV": 6.29, "least_unscreened_plasma_energy_over_polarisations_eV": 6.09, "polarisation_of_plasmon_and_onset": "none, as they are those of the mean ε", "lowest_plasmon_eV": 11.04, "interband_onset_eV": null, "reflectance_percent": {"450 nm": 58, "550 nm": 59, "633 nm": 62, "650 nm": 62}, "permittivity_at_633_nm": {"ε1": -2.1, "ε2": 31}, "interband_ε2": {"0.5 eV": 159, "0.75 eV": 57, "1 eV": 31, "1.25 eV": 31, "1.5 eV": 34, "2 eV": 30, "3 eV": 23, "5 eV": 18}, "plasmonic_quality_−ε1/ε2_at_633_nm": 0.07, "colour_CIELAB": {"L*": 82, "a*": 1, "b*": 1, "C*": 2}, "sunlight_absorbed_by_an_opaque_piece_percent": 34, "daylight_through_a_10_nm_film_percent": 15, "width_of_hyperbolic_range_eV": 0.0, "absorption_of_a_small_sphere_in_water_um2_per_um3": {"400 to 700 nm": 9.6, "700 to 1350 nm": 3.8}, "mean_interband_ε2_from_800_to_2500_nm": 54}, "structure": {"cell": {"a": 3.165, "c": 22.262}, "sites": [["Ta", "2a", 0, 0, 0], ["Mo", "4e", 0, 0, 0.1432], ["Mo", "4e", 0, 0, 0.2846], ["Mo", "4e", 0, 0, 0.4257]], "relaxed_in": "r²SCAN", "starting_structure": "a calculated one from the Alexandria database"}, "ground_state": {"method": "r²SCAN", "program": "dft", "energy_above_hull_meV_per_atom": 0, "magnetic_order": "none"}, "notes_on_the_results": {"notes": ["The free electrons' plasma energy is 6.29 eV (6.4 across c and 6.1 along c). The mean ε₁ first rises through zero at 2.25 eV, but with an ε₂ of 28 that is too damped to count as a plasmon. The lowest zero that is sharp, or has little loss, is the plasmon at 11.04 eV.", "The mean ε₂ of the transitions between bands is already over 1 at 0.3 eV, the lowest energy that is looked at, so no onset is given. A clear window, in which it stays under 1 just above the plasmon, is looked for only where the plasmon lies under 5 eV.", "The absorption of a small sphere of it in water has no strong, clear peak between 0.5 and 5 eV, but rises to 24 μm² per μm³ by 5 eV. The sphere's plasmon needs ε₁ near −3.5 and a small ε₂.", "From 2.94 eV to 3.13 eV, ε₁ is negative for one polarisation and positive for another, and that is the widest of several such stretches. But to count as hyperbolic it has to be larger in size than ε₂ in both, and no such range is 0.05 eV wide. Within that stretch it comes nearest at 3.00 eV, where ε is 0.18 + 24i across c and −0.23 + 24i along c."]}, "run_times": {"this_property": ["r²SCAN single point with independent-particle optics (7 atoms, 512 k-points, 69 empty bands): 12 min on 4 vCPUs (AMD EPYC)."]}}